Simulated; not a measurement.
{"formula": "Sr2Ni4GeSi", "space_group": "P-3m1", "property": "optical response and colour of a metal", "method": {"name": "r²SCAN", "program": "dft", "known_error": "In our tests on 21 metals, its reflectance near 633 nm missed the measured one by 4 percentage points in the median, but by 19 to 28 in copper, TiN and AuAl₂, and in an earlier test by 38 in VN."}, "notes": ["The spectrum is that of independent particles, without local fields or spin–orbit coupling. The free electrons' damping isn't calculated, but taken as 0.1 eV. The transitions between bands are smeared by 0.1 eV, and their lifetimes, which would smooth peaks and dips, are left out.", "A reflectance is a flat surface's at normal incidence, and the colour is that of its mirror reflection in daylight. They and ε are means over polarisations. The film is free-standing and has that mean ε, and the sunlight is AM1.5G. The sphere is far smaller than the wavelength, and a value for a range is a mean over photon energy. The dip is the lowest clear local minimum from 390 to 750 nm, and its place is only rough.", "The lowest plasmon is taken as the first energy at which ε₁ rises through zero with an ε₂ under 2, or under 5 if that zero is sharp. The strongest peak of energy loss can lie far higher. Over 8 eV ε₁ often grazes zero, so the plasmon can be many eV wide, and another zero could have counted. Its energy hasn't been tested against measurement."], "values": {"unscreened_plasma_energy_of_free_electrons_eV": 5.39, "least_unscreened_plasma_energy_over_polarisations_eV": 1.51, "polarisation_of_plasmon_and_onset": "across c", "lowest_plasmon_eV": 12.46, "interband_onset_eV": null, "reflectance_percent": {"450 nm": 47, "550 nm": 45, "633 nm": 48, "650 nm": 50}, "permittivity_at_633_nm": {"ε1": -1.0, "ε2": 10}, "dip_in_reflectance": {"wavelength_nm": 580, "reflectance_percent": 43}, "interband_ε2": {"0.5 eV": 4.2, "0.75 eV": 3.4, "1 eV": 4.9, "1.25 eV": 9.7, "1.5 eV": 14, "2 eV": 9.5, "3 eV": 6.5, "5 eV": 4.6}, "plasmonic_quality_−ε1/ε2_at_633_nm": 0.1, "colour_CIELAB": {"L*": 73, "a*": 0, "b*": -2, "C*": 2}, "sunlight_absorbed_by_an_opaque_piece_percent": 43, "daylight_through_a_10_nm_film_percent": 38, "width_of_hyperbolic_range_eV": 0.91, "absorption_of_a_small_sphere_in_water_um2_per_um3": {"400 to 700 nm": 27, "700 to 1350 nm": 6.6}, "mean_interband_ε2_from_800_to_2500_nm": 7.1}, "structure": {"cell": {"a": 4.052, "c": 10.496}, "sites": [["Sr", "2d", "1/3", "2/3", 0.2515], ["Ni", "2d", "1/3", "2/3", 0.532], ["Ni", "2d", "1/3", "2/3", 0.9667], ["Ge", "1a", 0, 0, 0], ["Si", "1b", 0, 0, 0.5]], "relaxed_in": "r²SCAN", "starting_structure": "a calculated one from the Open Quantum Materials Database"}, "ground_state": {"method": "r²SCAN", "program": "dft", "energy_above_hull_meV_per_atom": 11, "magnetic_order": "none"}, "notes_on_the_results": {"notes": ["The free electrons' plasma energy is 5.39 eV (6.5 across c and 1.5 along c). The plasmon is given for light polarised across c, where the crystal conducts best. That polarisation's ε₁ first rises through zero at 3.95 eV, but with an ε₂ of 3.7 that is too damped to count as a plasmon. With such a loss a zero counts only if its width is under a fifth of its energy, and this one's width is 1.01 eV. The lowest zero that is sharp, or has little loss, is the plasmon at 12.46 eV.", "Up to 8 eV, the mean ε₂ of the transitions between bands has local peaks of 14 at 1.5 eV, 12 at 2.4 eV, 5.1 at 4.6 eV and 5.2 at 6.5 eV. For light polarised across c, the ε₂ of the transitions between bands is already over 1 at 0.3 eV, the lowest energy that is looked at, so no onset is given. A clear window, in which it stays under 1 just above the plasmon, is looked for only where the plasmon lies under 5 eV.", "At 633 nm, by axis, ε is −3.9 + 8.2i across c and 4.7 + 13i along c. Depending on the polarisation, it reflects 51% across c and 43% along c, a contrast of 9 points by the unrounded values.", "Between 0.5 and 5 eV, a small sphere of it in water absorbs with its most prominent peak at 3.80 eV, where its cross-section for each volume is 61 μm² per μm³ and ε is −0.96 + 4.1i for the polarisation that absorbs most. The sphere's plasmon needs ε₁ near −3.5 and a small ε₂.", "From 0.45 eV to 1.36 eV the crystal is hyperbolic: ε₁ is negative for one polarisation and positive for another, and in both larger in size than ε₂. The loss matters least at 0.67 eV, where ε is −83 + 18i across c and 11 + 1.7i along c. Its lower end is set by the positive ε₁, and just beyond it ε is 3.1 + 3.8i along c. Its upper end is set by the positive ε₁, and just beyond it ε is 21 + 22i along c."]}, "run_times": {"this_property": ["r²SCAN single point with independent-particle optics (8 atoms, 540 k-points, 131 bands, k·p interpolation between the k-points): 2.0 min on 4 vCPUs (AMD EPYC)."]}}